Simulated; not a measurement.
{"formula": "Ba2YPt4Sn3", "space_group": "P-4m2", "property": "Mössbauer parameters", "of": {"nucleus": "119Sn"}, "method": {"name": "r²SCAN", "program": "dft", "known_error": "In our tests its isomer shifts missed 27 measured ones by 0.12 mm/s on average, and its splittings were typically a quarter off, and too large for tin(II)."}, "notes": ["The parameters are for atoms at rest. Velocities are for the γ ray of 23.87 keV. The splitting has the sign of eQVzz, for the excited level's tabulated quadrupole moment Q of −132 mb (Stone, IAEA, INDC(NDS)-0833, 2021). A site's number counts its element's sites in the structure's order.", "The isomer shift is against CaSnO₃ or SnO₂, from the density at the nucleus by a straight line that is fitted to the measured shifts of 27 sites. How well it ranks similar crystals hasn't been tested.", "Spin–orbit coupling is left out, which can move the gradients at and beside Pt and Sn. In our tests it moved some heavy elements' by next to nothing, and Bi's in Bi₂Se₃ by over half."], "structure": {"cell": {"a": 4.741, "c": 11.102}, "sites": [["Ba", "2g", 0, 0.5, 0.2663], ["Y", "1a", 0, 0, 0], ["Pt", "1c", 0.5, 0.5, 0.5], ["Pt", "1d", 0, 0, 0.5], ["Pt", "2g", 0, 0.5, 0.8604], ["Sn", "1b", 0.5, 0.5, 0], ["Sn", "2g", 0, 0.5, 0.6168]], "relaxed_in": "r²SCAN", "starting_structure": "a calculated one from the Alexandria database"}, "values": {"sites": {"Sn1": {"isomer_shift_mm_per_s": 1.67, "quadrupole_splitting_mm_per_s": -0.34, "Vzz_1e21_V_per_m2": 4.05, "asymmetry": 0, "Vzz_axis": "along c"}, "Sn2": {"isomer_shift_mm_per_s": 1.73, "quadrupole_splitting_mm_per_s": 0.3, "Vzz_1e21_V_per_m2": -3.6, "asymmetry": 0.19, "Vzz_axis": "along c (towards a neighbouring Pt)"}}, "mean_isomer_shift_mm_per_s": 1.71}, "ground_state": {"method": "r²SCAN", "program": "dft", "energy_above_hull_meV_per_atom": 76, "magnetic_order": "none"}, "notes_on_the_results": {"notes": ["By Löwdin's projections, Sn1's valence shell holds 1.38 s and 2.98 p electrons, of which the p orbital along the axis of Vzz holds 0.96 electrons, and the two across it 1.01 each on average; Sn2's valence shell holds 1.39 s and 2.74 p electrons, of which the p orbital along the axis of Vzz holds 0.94 electrons, and the two across it 0.90 each on average. These counts move charge from anions to cations, so they compare only between sites with like neighbours, and to about 0.03 electron. In our tests an imbalance of under 0.2 electron followed the gradient poorly. In a few test crystals an s electron was worth about +3.6 mm/s of shift, and a p electron −0.4."]}, "run_times": {"this_property": ["r²SCAN single point with electric field gradients, 2 runs (10 atoms): 22 s (768 k-points) and 32 s (1,620 k-points) on 16 vCPUs (AMD EPYC).", "r²SCAN single point (10 atoms, 384 k-points): 61 s on 4 vCPUs (Intel Xeon).", "Together these used 18 vCPU-minutes."]}}